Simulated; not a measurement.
{"formula": "MgSiF6", "space_group": "R-3", "property": "lattice thermal conductivity", "of": {"temperature_K": 300}, "method": {"name": "the phonons' Boltzmann equation with three-phonon, four-phonon and isotope scattering, and wave-like tunnelling between branches, on forces from r²SCAN", "program": "The DFT code, phono3py 4.13 and FourPhonon 1.3, with our own scripts for the force constants", "known_error": "In our test of r²SCAN near 300 K on 44 crystals that are bonded in three dimensions, it lay typically 13% above single crystals' measured values and 50% above polycrystals', and one in ten was off by a factor of 2."}, "notes": ["The crystal is taken as perfectly ordered, and any mixing of its elements on one kind of site, as in a solid solution, would usually lower the conductivity, and greatly if their masses differ widely.", "The conductivity is a mean over directions, for the perfect lattice as it is at 0 K, whether or not that survives to this temperature.", "The force constants were fitted to the forces in 170 randomly displaced supercells, with Born charges found by perturbation theory with r²SCAN.", "The strongest bonds set the cubic forces' share, which says little of a loosely held atom.", "The carriers' medians are weighted by the heat that each mode carries, and that of the free path needn't be the product of the other two. These medians follow whichever modes still carry the heat, so more scattering can raise them.", "Branches are counted from the lowest at each wavevector.", "The phonons' mesh has 1,089 wavevectors, and a listed mode's share of the heat is that of all its equivalent wavevectors together. The modes nearest Γ also stand for the longer waves that the mesh misses, so their shares, and those of the lowest frequencies, depend on the mesh. The four-phonon rates are sampled at random, so the lifetime and share of a mode that is scattered mostly that way can be far off.", "Tunnelling between branches is in the conductivity, and is left out of the shares of the heat and of the medians.", "Wavevectors q are in the reciprocal axes of the conventional cell.", "The remaining notes are on the crystal's structure and ground state.", "The gap of a halide in r²SCAN is typically 25 to 35% too narrow, by our tests."], "structure": {"cell": {"a": 4.945, "c": 12.714}, "sites": [["Mg", "3a", 0, 0, 0], ["Si", "3b", 0, 0, 0.5], ["F", "18f", 0.0287, 0.4235, 0.2434]], "relaxed_in": "r²SCAN", "starting_structure": "a calculated one, made by putting other elements into a structure from the Materials Project or the Crystallography Open Database and relaxing it with the learned potential PET-OMat"}, "values": {"conductivity_W_per_m_K": 7.8, "conductivity_by_axis_W_per_m_K": {"a": 6.9, "b": 6.9, "c": 9.5}, "isotopically_pure_conductivity_W_per_m_K": 7.8, "conductivity_in_100_nm_grains_W_per_m_K": 5.9, "conductivity_by_axis_within_one_100_nm_grain_W_per_m_K": {"a": 5.4, "b": 5.4, "c": 6.9}, "frequency_below_which_heat_is_carried_in_100_nm_grains_cm-1": {"50%": 93, "90%": 327}, "percent_of_heat_by_the_lowest_three_branches_in_100_nm_grains": 77, "lattice_thermal_diffusivity_mm2_per_s": 2.9, "isochoric_heat_capacity_MJ_per_m3_K": 2.71, "heat_carriers": {"median_free_path_nm": 29, "median_speed_km_per_s": 3.2, "median_lifetime_ps": 7.7, "percent_of_heat_capacity_that_carries_half_the_heat": 1.8}, "frequency_below_which_heat_is_carried_cm-1": {"50%": 84, "90%": 259}, "percent_of_heat_by_frequency_cm-1": {"0 to 50": 18, "50 to 100": 49, "100 to 150": 20, "150 to 200": 3, "200 to 250": 0, "250 to 300": 2, "300 to 350": 1, "350 to 400": 1, "400 to 450": 1, "over 450": 5}, "percent_of_heat_by_branch": {"1": 32, "2": 32, "3": 18, "4": 2, "5": 3, "6": 2, "7 to 24": 10}, "modes_that_carry_the_most_heat": [{"branch": 2, "at": "q = (1/11, 0, 0)", "equivalent_wavevectors": 6, "frequency_cm-1": 30, "speed_km_per_s": 5.2, "lifetime_ps": 20, "percent_of_heat": 3.0}, {"branch": 1, "at": "q = (1/11, 0, 0)", "equivalent_wavevectors": 6, "frequency_cm-1": 25, "speed_km_per_s": 4.6, "lifetime_ps": 22, "percent_of_heat": 2.6}, {"branch": 3, "at": "q = (0, 0, 1/3)", "equivalent_wavevectors": 2, "frequency_cm-1": 54, "speed_km_per_s": 5.9, "lifetime_ps": 26, "percent_of_heat": 2.4}, {"branch": 2, "at": "q = (0, 1/11, 1/3)", "equivalent_wavevectors": 6, "frequency_cm-1": 41, "speed_km_per_s": 4.5, "lifetime_ps": 19, "percent_of_heat": 2.2}, {"branch": 3, "at": "q = (1/11, 0, 0)", "equivalent_wavevectors": 6, "frequency_cm-1": 39, "speed_km_per_s": 6.2, "lifetime_ps": 9.4, "percent_of_heat": 2.0}, {"branch": 3, "at": "q = (1/11, 0, 1/3)", "equivalent_wavevectors": 6, "frequency_cm-1": 65, "speed_km_per_s": 5.5, "lifetime_ps": 10, "percent_of_heat": 1.8}, {"branch": 2, "at": "q = (1/11, 1/11, 1/3)", "equivalent_wavevectors": 6, "frequency_cm-1": 53, "speed_km_per_s": 4.3, "lifetime_ps": 17, "percent_of_heat": 1.4}, {"branch": 1, "at": "q = (1/11, 0, 1/3)", "equivalent_wavevectors": 6, "frequency_cm-1": 33, "speed_km_per_s": 3.0, "lifetime_ps": 26, "percent_of_heat": 1.3}], "heat_capacity_weighted_anharmonic_linewidth_percent_of_frequency": 1.5, "cubic_forces_at_classical_thermal_displacements_percent_of_harmonic": 14, "four_phonon_percent_of_heat_carrying_phonons_scattering": 27, "tunnelling_percent_of_conductivity": 3}, "ground_state": {"method": "r²SCAN", "program": "dft", "energy_above_hull_meV_per_atom": 0, "magnetic_order": "none"}, "notes_on_the_results": {"notes": ["The conductivity would be 54% higher without four-phonon scattering, and 3% lower in the relaxation-time approximation. The rise without four-phonon scattering is more than those collisions' share suggests, partly since it rests on modes with little other scattering, which are sampled coarsely.", "Our own correction for the longest sound waves, which phono3py's mesh samples poorly, gives 9% of the conductivity.", "The grains' walls are taken to scatter every phonon. The conductivity in grains includes 0.26 W/(m K) of tunnelling, which was calculated again with the walls' scattering added to the modes' widths. The values by axis within one grain include tunnelling.", "Tunnelling isn't calculated again for the mean values without four-phonon scattering and with one isotope of each element, but is held at 0.25 W/(m K).", "By the fitted force constants, the lowest optical mode at Γ is 107 cm⁻¹, with 100% of its kinetic energy on F; and the lowest mode of the waves that double the cell, at q = (0, 1/2, 1), is 98 cm⁻¹, moving the atoms mostly perpendicular to c, with 66% of its kinetic energy on F, 19% on Si and 14% on Mg. A mode can be low because its atoms are heavy, so these shares needn't show which atom is held most loosely.", "A separate calculation of its harmonic spectrum, by frozen waves, found no imaginary mode at its own wavevectors."]}, "run_times": {"this_property": ["Drawing of randomly displaced supercells: 1 s on 4 vCPUs (Intel Xeon).", "r²SCAN single point, 174 runs: from 6 s (24 atoms, 12 k-points) to 19 s (40 atoms, 12 k-points) on 4 vCPUs (AMD EPYC), summing to 36 min.", "r²SCAN DFPT permittivity and Born charges with their ground state (8 atoms, 100 k-points, further k-points of its own for the field's response): 12 s on 4 vCPUs (AMD EPYC).", "phono3py and FourPhonon, phonon Boltzmann transport with three-phonon scattering and randomly sampled four-phonon processes, after a fit of force constants to given forces (8 atoms, 1,089 three-phonon q-points): 2.5 min on 16 vCPUs (AMD EPYC).", "Together these used 3.0 vCPU-hours."]}}